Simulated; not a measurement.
{"formula": "TaAl3", "space_group": "I4/mmm", "property": "relaxed structure and ground state", "method": {"name": "PBEsol", "program": "VASP 6.6.1", "in_general": "The crystal is relaxed with density functional theory in VASP, a plane-wave PAW code, using PBEsol, a GGA functional, with spin. DFT starts from a learned potential's guess (PET-MAD or PET-OMat) where that lies near the starting structure, and from the starting structure too where the guess goes far. A few collinear magnetic orders are tried wherever a moment survives, and the relaxation keeps the starting symmetry unless such an order lowers it. All this is at 0 K, for perfectly ordered crystals, without zero-point energy, spin–orbit coupling, a Hubbard U or long-range dispersion forces. VASP gives the energies, forces and stresses, and our own optimiser moves the atoms and the cell, with the stress corrected for the finite cutoff."}, "structure": {"cell": {"a": 3.83, "c": 8.501}, "sites": [["Ta", "2a", 0, 0, 0], ["Al", "2b", 0, 0, 0.5], ["Al", "4d", 0, 0.5, 0.25]], "relaxed_in": "PBEsol", "starting_structure": "a measured one from the Crystallography Open Database", "before_relaxation": {"space_group": "I4/mmm", "cell": {"a": 3.841, "c": 8.54}, "sites": [["Ta", "2a", 0, 0, 0], ["Al", "2b", 0, 0, 0.5], ["Al", "4d", 0, 0.5, 0.25]]}}, "values": {"volume_Å3_per_atom": 15.59, "density_g_per_cm3": 6.97, "formation_energy_eV_per_atom": -0.32, "band_gap_eV": 0.0, "magnetic_order": "none"}, "measured": ["Measured at an unlisted temperature: a = 3.841 Å and c = 8.540 Å (Condron et al., Inorganic Chemistry, 2003; COD 4312726). The relaxed volume is 1.0% smaller."], "notes_on_the_results": {"notes": ["Relaxed TaAl₃: space group I4/mmm, 4 atoms in the primitive cell, 15.59 Å³ per atom, 6.97 g/cm³", "Neighbours: Ta has 12 Al (4 at 2.71 and 8 at 2.86 Å) [cuboctahedron]. Al1 has 4 Ta at 2.71 Å and 8 Al at 2.86 Å [cuboctahedron]. Al2 has 8 Al (4 at 2.71 and 4 at 2.86 Å) and 4 Ta at 2.86 Å [cuboctahedron]. The shortest Ta–Ta distance is 3.83 Å.", "Formation energy: −0.320 eV per atom, from bcc Ta (space group Im-3m) and fcc Al (space group Fm-3m).", "Magnetism: no moments survive from a start with parallel spins.", "Band gap (PBEsol): none, as the valence and conduction bands overlap, by at least 0.52 eV. The density of states at the Fermi level, averaged over about 0.1 eV, is 0.17 per eV per atom."]}, "run_times": {"this_calculation": ["VASP, PBEsol single point (4 atoms, 75 k-points, spin-polarised, light settings): 13 s on 16 vCPUs (AMD EPYC).", "The learned potential PET-OMat, finite-difference Hessian to precondition DFT's relaxation, 2 runs (4 atoms): 10 to 12 s each on 4 vCPUs.", "VASP, PBEsol relaxation, 2 runs (4 atoms, 3 steps): 36 s (2,025 k-points) and 38 s (400 k-points) on 16 vCPUs.", "VASP, PBEsol single point with band energies (4 atoms, 800 k-points, bands at 730 k-points): 35 s on 16 vCPUs (AMD EPYC).", "Together these used 34 vCPU-minutes."]}}